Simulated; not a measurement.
{"formula": "Sr3La(CN2)2F5", "space_group": "Cm", "property": "barrier to an ion's migration", "of": {"ion": "F", "charge": -1, "mechanism": "interstitial", "path": "the easiest"}, "method": {"name": "HSE06 in a supercell, on paths from nudged elastic bands in the learned potential PET-OMat", "program": "The DFT code, with UPET 0.3.1 and ASE 3.30 for the paths", "known_error": "In our tests on 21 barriers of charged defects in insulators, nearly all of them vacancies, HSE06 missed the measured one by 0.16 eV on average and was too low in 17, where r²SCAN missed by 0.13 eV."}, "notes": ["The barrier is the least energy, above the lowest form of one isolated interstitial, at which the hops that were found join into an endless path. The energy to make the interstitial, its binding to other defects, and zero-point motion are left out.", "The potential's own figures, the hops' lengths and the size corrections come from structures that the learned potential PET-OMat relaxed and DFT didn't. The potential was trained on PBE, and has no notion of charge.", "Each energy has its own size correction, for the strain between the defect and its periodic copies, which the potential finds in a cell of 300 atoms.", "HSE06 samples the supercell's whole zone with one special k-point.", "Within one search, any second potential only recalculates the energies, with no atom moved, and its figures aren't given here.", "An element's sites are numbered in the order in which the structure lists them.", "The search follows a limited number of forms and hops, and can miss a lower path.", "Fixed settings of the search for hops, unless a run says otherwise: BFGS relaxes the defect's forms to 0.015 eV/Å or for 150 steps, whichever comes first. Each hop is first relaxed halfway along, in up to 5 of the roomiest ways past the atoms in between. Only hops that may bear on a barrier, and a few more, get a band, by one of those ways. Another way gets one only if its middle lies below that band's top, so a lower way can be missed. A band starts with 5 to 9 images between its ends, and has springs of 1 eV/Å² and the improved tangent. FIRE moves it to 0.3 eV/Å or for 25 steps, and then, with its top image climbing and looser limits for the others, to 0.04 eV/Å or for 80 steps. A band that passes a resting place is split there. A top image that hasn't settled is then moved on its own, by BFGS. A hop is given up if its ends relax to other places, if over 0.12 eV/Å is left on its top image, or if an atom jumps over 2.2 Å between images. In a larger cell BFGS relaxes each form and saddle to 0.01 eV/Å or for 110 steps, with a saddle kept from moving along its unstable mode, or along its band if none is found. It counts as lost there if its fastest atom's distance to one of its 4 nearest neighbours changes by over 0.3 Å. Any band still running 120 minutes into the search is stopped, and so is any relaxation at 180 minutes.", "Fixed settings of the denser bands in PET-OMat: up to 12 hops that still have no saddle, and may decide the easiest path or the barrier that was asked for, get such bands from two starts, and keep the lower. Those have 7 to 35 images between their ends, whatever number the run has set, and springs of 5 eV/Å². FIRE moves them whole for up to 250 steps, and only then do their top images climb, by BFGS. They are given up 220 minutes into the search, and in this potential the search's other two limits on time are 180 minutes longer than usual.", "Fixed settings of DFT's correction of a hop: it takes up to 10 quasi-Newton steps, which start from the potential's force constants and move no atom over 0.2 Å. They end once the next is predicted to change the energy by under 0.02 eV, or 0.06 after the last that is allowed, and that change is added. A saddle whose first forces reach 0.15 eV/Å (rms) is also tested by a step off it, if any step is left. HSE06 takes its own such steps after the semilocal functional's, from that one's geometry and force constants wherever it has settled the cell.", "The remaining notes are on the crystal's structure and ground state.", "The gap in r²SCAN is typically 20 to 30% too narrow, by our tests."], "caution": "Some of these results are doubtful; see the notes after them.", "structure": {"cell": {"a": 6.573, "b": 11.541, "c": 6.548, "beta": 119.81}, "sites": [["Sr", "2a", 0, 0, 0], ["Sr", "4b", 0.1735, 0.3418, 0.3314], ["La", "2a", 0.3319, 0, 0.6646], ["C", "4b", 0.1861, 0.2486, 0.8235], ["N", "4b", 0.1132, 0.3363, 0.7015], ["N", "4b", 0.2604, 0.1604, 0.9427], ["F", "2a", 0.4129, 0, 0.3367], ["F", "2a", 0.6592, 0, 0.0682], ["F", "2a", 0.924, 0, 0.5884], ["F", "4b", 0.061, 0.1383, 0.336]], "relaxed_in": "r²SCAN", "starting_structure": "a calculated one from the Materials Project"}, "values": {"barrier_eV": 0.36, "path_crosses_the_crystal": "along a", "hops_calculated_in_DFT": [{"between": "form A and form B", "length_Å": 1.81, "saddle_above_the_lowest_form_eV": 0.21}, {"between": "form B and form B", "length_Å": 3.53, "direction": "in the ab plane", "saddle_above_the_lowest_form_eV": 0.36}, {"between": "form A and form B", "atoms_move_by_Å": [2.68, 2.27], "saddle_above_the_lowest_form_eV": 0.36}, {"between": "form B and form B", "atoms_move_by_Å": [2.68, 2.01], "saddle_above_the_lowest_form_eV": 0.36}, {"between": "form A and form B", "length_Å": 3.69, "saddle_above_the_lowest_form_eV": 0.36}, {"between": "form A and form C", "atoms_move_by_Å": [2.47, 2.27, 1.79], "saddle_above_the_lowest_form_eV": 0.49}, {"between": "form A and form C", "atoms_move_by_Å": [3.61, 0.93], "saddle_above_the_lowest_form_eV": 0.52}], "energy_above_the_lowest_form_eV": {"form A": 0.0, "form B": 0.01, "form C": 0.06, "form D": 0.21}, "neighbours_of_the_moving_ion": {"at_the_limiting_saddle": "2 Sr at 2.16 to 2.27 Å and 1 C at 2.50 Å", "nearest_other_atom_there": "F at 2.44 Å", "nearest_Sr_there_had_they_not_moved": "1.78 to 2.38 Å"}, "size_correction_in_the_barrier_eV": -0.02, "by_the_learned_potential_alone": {"barrier_eV": 0.39, "energies_along_the_limiting_hop_without_size_correction_eV": [0.04, 0.2, 0.31, 0.32, 0.29, 0.15, 0.23, 0.41, 0.26, 0.04], "limiting_hop_bows_by_Å": 1.2}}, "ground_state": {"method": "r²SCAN", "program": "dft", "energy_above_hull_meV_per_atom": 0, "magnetic_order": "none"}, "notes_on_the_results": {"notes": ["The supercell has 75 atoms and repeats every 10.4 Å, with the crystal's lattice held. The interstitial is made by adding F⁻, against a uniform background charge, so no polaron goes with it. The lattice is r²SCAN's, and HSE06's own could give another barrier. PET-MAD was tried first, but didn't reach the saddle of a hop that might decide the barrier. The potential has no notion of charge, so its own energies may be those of another charge.", "As the potential relaxes it, without DFT, the interstitial can rest in several forms. Form A is at (0.44, 0.20, 0.49), with 2 Sr at 2.36 Å, 1 La at 2.43 Å, 1 N at 2.51 Å, 1 C at 2.56 Å and 3 F at 2.48 to 2.64 Å (1 atom of N has moved 1.2 Å). Form B, which is as low, is at (0.74, 0.31, 0.18), with 3 Sr at 2.25 to 2.44 Å, 1 N at 2.42 Å, 1 C at 2.59 Å and 3 F at 2.41 to 2.78 Å. Form C, which is 0.06 eV higher, is a pair of F atoms 2.44 Å apart, in place of one on a site of F2 (1 atom of N has moved 1.2 Å). Form D, which is 0.13 eV higher, is at (0.71, 0.10, 0.69), with 2 Sr at 2.35 to 2.38 Å, 1 La at 2.44 Å, 1 N at 2.49 Å, 1 C at 2.66 Å and 3 F at 2.50 to 2.83 Å (1 atom of N has moved 1.5 Å).", "The path passes a resting place that DFT didn't calculate, and that the potential, on a structure that it alone relaxed, puts within 0.15 eV of the lowest form. If DFT had it lower than that form, the barrier would be higher by the difference.", "In the potential, and before any correction for the cell's size, the limiting hop has a resting place on the way, 0.25 eV below the saddle.", "For comparison, r²SCAN by the DFT code puts the limiting saddle 0.42 eV above the same form of the interstitial, with the same correction for the cell's size, where HSE06 has 0.36. r²SCAN's forces were already small for the interstitial and the saddle, which it left as the potential had relaxed them.", "On the interstitial as the potential had relaxed it, HSE06 found forces of 0.26 eV/Å (rms), and took 1 step, which moved atoms by up to 0.06 Å. On the saddle as the potential had relaxed it, HSE06 found forces of 0.20 eV/Å (rms), and took 1 step, which moved atoms by up to 0.11 Å.", "Of 40 candidate hops, the potential has a finished band for 33. With no correction for the cell's size, it has the limiting hop's top at 0.41 eV. The lowest hops that this calculation left to the potential are one from form D to form D, of 2.25 Å along b, with its top at 0.33 eV; one from form C to form C, in which the interstitial only turns in place, 2 atoms moving by 1.55 and 1.50 Å, at 0.39 eV; one from form C to form D, in which 3 atoms move together, by 2.84, 2.15 and 0.93 Å, at 0.46 eV. Those with no finished band include one from form B to form B, in which 2 atoms move, by 2.50 and 2.50 Å, whose roughly relaxed middle lies at 0.77 eV.", "The limiting hop has another hump, at 0.32 eV in the potential, which DFT didn't calculate, so the barrier may be higher.", "HSE06's barrier was sought only for the easiest path. In the semilocal functional, the easiest path takes 0.42 eV, and joining hops into one network in all three directions takes 0.51 eV, by a calculation that rests partly on structures which only the potential PET-MAD relaxed."]}, "run_times": {"this_property": ["HSE06 single point, 30 runs: from 9 s (15 atoms, 20 k-points) to 48 s (76 atoms, 1 k-point, charged cell) on 16 vCPUs, summing to 18 min.", "r²SCAN single point, 17 runs: from 9 s (15 atoms, 20 k-points) to 25 s (76 atoms, 1 k-point, charged cell) on 4 vCPUs (AMD EPYC), summing to 5.7 min.", "The learned potential PET-MAD, relaxations and nudged elastic bands for an interstitial's hops, then single points of the smaller cell in PET-OMat (76 atoms, at least 29 paths, minima and saddles relaxed again with 301 atoms): 4.9 h on 16 vCPUs (AMD EPYC).", "The learned potential PET-OMat, relaxations and nudged elastic bands for an interstitial's hops, then single points of the smaller cell in PET-MAD (76 atoms, at least 33 paths, minima and saddles relaxed again with 301 atoms): 4.0 h on 16 vCPUs (AMD EPYC).", "The learned potential PET-OMat, finite-difference Hessian to precondition DFT's steps, 11 runs (76 atoms): 37 to 75 s each on 4 vCPUs, summing to 12 min.", "Together these used 149 vCPU-hours."]}}